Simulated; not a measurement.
{"formula": "TlUOBr4", "space_group": "C2/m", "property": "magnetic ordering temperature, exchange couplings and magnons", "method": {"name": "r²SCAN+rVV10 fit to collinear orders' energies, with a classical Monte Carlo", "program": "The DFT code and UppASD 6.0.2", "known_error": "Our tests had too few crystals with such spins to give its error."}, "notes": ["The couplings are from the energies of collinear orders, with the relaxed crystal held. 14 runs were made, in cells of up to 28 atoms. The k-meshes have 12 to 36 points.", "The Curie–Weiss temperature is much rougher than an ordering temperature, and can have the wrong sign where couplings compete.", "With the same couplings, quantum spins S would have mean-field and Curie–Weiss temperatures (S + 1)/S times as large as these classical ones.", "The remaining notes are on the crystal's structure and ground state.", "A partly filled 5f shell has several states in r²SCAN, and a calculation can end in one that is up to 0.1 eV per atom above the lowest, with another gap and another ranking of the magnetic orders.", "The ground state's moments on uranium are the spins alone, without the orbital moments that spin–orbit coupling brings. The real moments on uranium, and their order, may be quite different, or they may vanish.", "r²SCAN puts the filled 5f levels of uranium too high and the empty ones too low, so the real gap may be much wider than r²SCAN's, as it was by 1.5 to 2 eV in our tests of three dioxides.", "With spin–orbit coupling a gap in r²SCAN+rVV10 is usually too narrow, so it needn't be nearer the real one than the gap without.", "r²SCAN+rVV10 can choose the wrong magnetic order, or give one to a crystal that really has none."], "caution": "Some of these results are doubtful; see the notes after them.", "values": {"neel_temperature_K": null}, "structure": {"cell": {"a": 13.406, "b": 4.106, "c": 7.941, "beta": 107.49}, "sites": [["Tl", "2a", 0, 0, 0], ["U", "2d", 0, 0.5, 0.5], ["O", "2c", 0, 0, 0.5], ["Br", "4i", 0.3514, 0, 0.1764], ["Br", "4i", 0.3539, 0, 0.6767]], "relaxed_in": "r²SCAN+rVV10", "starting_structure": "a calculated one, made by putting other elements into a structure from the Materials Project or the Crystallography Open Database and relaxing it with the learned potential PET-OMat"}, "ground_state": {"method": "r²SCAN+rVV10", "program": "dft", "energy_above_hull_meV_per_atom": 0, "magnetic_order": "antiferromagnetic"}, "notes_on_the_results": {"notes": ["Because of the f moments of U, none of the figures below is given as a value.", "They are fitted to E = −Σ J e·e over pairs of unit vectors, so a positive J favours parallel spins. There are 4 couplings, out to 8.2 Å, which take in those of longer bonds. Of the couplings, 2 are too small to tell from none, and taken as none. The fit misses the energies by 0.07 meV per spin, where those energies span 8.0 meV per spin. The spins are U 1.0 μB, by the orders' net moments. Spin–orbit coupling is left out, and the functional describes the f moments of U badly, so what follows may be far from the truth.", "The chief couplings in meV, each with the first atom's number of such neighbours and how their spins lie: U–U −3.89 (2 at 4.11 Å, opposed), −0.09 (2 at 7.94 Å, opposed).", "All of one atom's couplings add up to: U +7.96 meV. In such a sum each counts as positive where it favours this order. In the model, parallel spins lie 8.0 meV per spin above this order, with the structure held.", "In the model this order is stable against every small turn, so no spiral, canting or other order lies lower.", "In a classical Monte Carlo (UppASD) it orders at 4.3 K, against 31 K in mean field. In one direction its order has next to no stiffness, since its layers or chains are hardly coupled or since couplings cancel, and a lone layer or chain of such spins never quite orders. So the Monte Carlo's figure is only an estimate: the temperature at which the order spreads across the finite sample that was simulated, or across one of its layers. Whether and where the real crystal orders would depend on its anisotropy and on quantum fluctuations, which are left out. The Curie–Weiss temperature is −31 K for these classical spins.", "Magnons, by UppASD's linear spin-wave theory without anisotropy: their band is 16 meV wide, and long waves travel at 9.8 km/s in the fastest direction. The long waves' speed in the slowest direction couldn't be settled."]}, "run_times": {"this_property": ["r²SCAN+rVV10 single point, 12 runs (spin-polarised): from 5 s (14 atoms, 36 k-points) to 23 s (28 atoms, 18 k-points) on 16 vCPUs, summing to 2.1 min.", "r²SCAN+rVV10 single point, 2 runs (14 atoms, 24 k-points, spin-polarised): 12 to 24 s each on 4 vCPUs.", "UppASD, classical Heisenberg Monte Carlo temperature scan with the model's ground state and spin waves (2 spins and 4 couplings per cell, supercells of some thousands of spins): 19 s on 16 vCPUs (AMD EPYC).", "Together these used 42 vCPU-minutes."]}}